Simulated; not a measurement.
{"formula": "BaV4O9", "space_group": "P2/c", "property": "electric field gradients and quadrupole couplings", "method": {"name": "r²SCAN+U (U = 1 eV on V)", "program": "dft", "known_error": "In our tests on 74 crystals, none a known magnet or with a U, 83 quadrupole couplings lay typically 10% from the measured ones, but small ones can be far off, and in four salts with nearly degenerate d orbitals Fe's Mössbauer splittings were mostly 1.6 to 3 times too large."}, "notes": ["The gradients are for atoms at rest. Vzz is the tensor's principal value of largest size. A coupling is the size of eQVzz/h, for the isotope's tabulated quadrupole moment Q (Stone, IAEA, INDC(NDS)-0833, 2021). A site's number counts its element's sites in the structure's order.", "The gradients are those of the magnetic state, whose order, uneven filling of the orbitals or slight distortion can give a site a gradient or an asymmetry that the structure's symmetry forbids. Where it makes a site's atoms differ, the largest is given. An NQR line leaves out the hyperfine field of that order, which would split it.", "The remaining notes are on the crystal's structure and ground state.", "r²SCAN+U can choose the wrong magnetic order, or give one to a crystal that really has none.", "A U can give moments to a compound with one d electron that really has none, as it does the metal SrVO₃, and VO₂, whose ions really pair."], "caution": "Some of these results are doubtful; see the notes after them.", "structure": {"cell": {"a": 7.769, "b": 4.975, "c": 9.345, "beta": 111.34}, "sites": [["Ba", "2e", 0, 0.172, 0.25], ["V", "4g", 0.3082, 0.262, 0.6537], ["V", "4g", 0.4315, 0.2489, 0.0495], ["O", "2f", 0.5, 0.4522, 0.25], ["O", "4g", 0.1092, 0.3613, 0.6532], ["O", "4g", 0.2375, 0.0855, 0.057], ["O", "4g", 0.3321, 0.4069, 0.4664], ["O", "4g", 0.418, 0.0804, 0.8545]], "relaxed_in": "r²SCAN+U (U = 1 eV on V)", "starting_structure": "a measured one from the Crystallography Open Database"}, "values": {"sites": {"Ba": {"Vzz_1e21_V_per_m2": -7.52, "asymmetry": 0.36, "isotope": "137Ba", "quadrupole_coupling_size_MHz": 42.9, "highest_NQR_line_MHz": 21.9}, "V1": {"Vzz_1e21_V_per_m2": 4.96, "asymmetry": 0.49, "Vzz_axis": "towards a neighbouring O", "isotope": "51V", "quadrupole_coupling_size_MHz": 6.23, "highest_NQR_line_MHz": 1.3}, "V2": {"Vzz_1e21_V_per_m2": 4.5, "asymmetry": 0.14, "Vzz_axis": "at 21° to its shortest bond (to O)", "isotope": "51V", "quadrupole_coupling_size_MHz": 5.66, "highest_NQR_line_MHz": 1.21}, "O1": {"Vzz_1e21_V_per_m2": -2.84, "asymmetry": 0.25, "isotope": "17O", "quadrupole_coupling_size_MHz": 1.76, "highest_NQR_line_MHz": 0.521}, "O2": {"Vzz_1e21_V_per_m2": -2.2, "asymmetry": 0.46, "isotope": "17O", "quadrupole_coupling_size_MHz": 1.36, "highest_NQR_line_MHz": 0.393}, "O3": {"Vzz_1e21_V_per_m2": -1.4, "asymmetry": 0.81, "isotope": "17O", "quadrupole_coupling_size_MHz": 0.869, "highest_NQR_line_MHz": 0.237}, "O4": {"Vzz_1e21_V_per_m2": -1.82, "asymmetry": 0.82, "isotope": "17O", "quadrupole_coupling_size_MHz": 1.13, "highest_NQR_line_MHz": 0.307}, "O5": {"Vzz_1e21_V_per_m2": 2.9, "asymmetry": 0.94, "isotope": "17O", "quadrupole_coupling_size_MHz": 1.79, "highest_NQR_line_MHz": 0.478}}}, "ground_state": {"method": "r²SCAN+U", "program": "dft", "energy_above_hull_meV_per_atom": 7, "magnetic_order": "antiferromagnetic"}, "notes_on_the_results": {"notes": ["By Löwdin's projections, V1's d orbitals hold 3.29 electrons, and dxy + dx²−y² − (dxz + dyz)/2 − dz² is +0.30, with z along the axis of Vzz; V2's d orbitals hold 3.19 electrons, and dxy + dx²−y² − (dxz + dyz)/2 − dz² is +0.47, with z along the axis of Vzz. These counts move charge from anions to cations, so they compare only between sites with like neighbours, and to about 0.03 electron. A positive imbalance makes Vzz more positive, but uneven p orbitals, which aren't counted, often outweigh it.", "Where the asymmetry is near 1, Vzz's sign and axis say little.", "The remaining notes are on the crystal's structure and ground state.", "Learned potentials relaxed some other structures of this formula and put them higher, and DFT didn't calculate them, so one may still be lower.", "The electrons with a U may settle in several states, and this is the lowest that a search found in this cell."]}, "run_times": {"this_property": ["r²SCAN+U single point with electric field gradients (56 atoms, 64 k-points, spin-polarised): 92 s on 16 vCPUs (AMD EPYC).", "r²SCAN+U single point (56 atoms, 64 k-points, spin-polarised): 2.5 min on 16 vCPUs (AMD EPYC).", "Together these used 65 vCPU-minutes."]}}